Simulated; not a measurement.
{"formula": "Li4CuO3", "space_group": "Cc", "property": "refractive index and optical absorption", "method": {"name": "r²SCAN by independent particles, moved to HSE06's gap, without excitons, local fields, phonons or spin–orbit coupling", "program": "dft", "known_error": "We have no test on magnets, and in our tests on 54 other crystals with direct gaps over 1.2 eV, it missed the refractive index measured below the gap by 3% on average."}, "notes": ["The onsets share the error of HSE06's gap. In our tests on nine magnetic oxides of copper, HSE06's gap was always wider than the measured one, by 1.4 eV on average.", "The remaining notes are on the crystal's structure and ground state.", "r²SCAN can choose the wrong magnetic order, or give one to a crystal that really has none."], "caution": "Some of these results are doubtful; see the notes after them.", "values": {"refractive_index_at_long_wavelengths": 1.81, "electronic_permittivity": 3.27, "refractive_index_at_589_nm": 1.88, "refractive_index_at_589_nm_by_polarisation": {"at 7° from c": 1.74, "along b": 1.9, "nearly perpendicular to the bc plane": 1.98}, "birefringence_at_long_wavelengths": 0.19, "birefringence_at_589_nm": 0.248, "abbe_number": 14, "onset_of_direct_absorption_at_1_per_μm_eV": 3.16, "onset_above_band_gap_eV": 0.02, "onset_of_direct_absorption_at_10_per_μm_eV": 3.42, "direct_absorption_at_589_nm_per_μm": 0, "efficiency_of_an_ideal_solar_cell_0.5_μm_thick_by_direct_absorption_percent": 3.0}, "structure": {"cell": {"a": 9.964, "b": 4.94, "c": 6.757, "beta": 111.01}, "sites": [["Li", "4a", 0, 0.1388, 0], ["Li", "4a", 0.1117, 0.3492, 0.7128], ["Li", "4a", 0.1834, 0.216, 0.4093], ["Li", "4a", 0.2535, 0.3457, 0.0975], ["Cu", "4a", 0.3689, 0.1245, 0.8212], ["O", "4a", 0.0513, 0.493, 0.9321], ["O", "4a", 0.1831, 0.0035, 0.663], ["O", "4a", 0.3182, 0.4786, 0.8725]], "relaxed_in": "r²SCAN", "starting_structure": "a calculated one from the Alexandria database"}, "ground_state": {"method": "r²SCAN", "program": "dft", "energy_above_hull_meV_per_atom": 75, "magnetic_order": "antiferromagnetic"}, "notes_on_the_results": {"notes": ["Every transition is moved up by 1.97 eV, which makes the least direct gap 3.16 eV, as in HSE06. That is also its band gap, to within 0.02 eV.", "The transition across r²SCAN's least direct gap is forbidden or nearly so: its Kane energy 2|p|²/m is under 0.01 eV. No transition at that point up to 3.0 eV higher has a mean Kane energy of 1 eV.", "Some polarisation reaches 1 per μm at 3.16 eV, and at 3.35 eV all of them do, a spread of 0.19 eV. The first polarisation lies nearly perpendicular to the bc plane and the last at 17° from c, 82° apart.", "Up to 10 eV, the mean ε₂, smoothed by 0.1 eV, has peaks of 2.0 at 3.5 eV, 1.9 at 4.7 eV, 1.7 at 5.8 eV and 3.0 at 7.6 eV.", "Sunlight (AM1.5G) offers 1.2 mA/cm² above the band gap of 3.14 eV, of which a film 500 nm thick on a mirror, with no reflection at its front, absorbs 1.2. With only the radiative loss of a perfect absorber with that gap, a film's efficiency would be 3.0%. That is as uncertain as the absorption near the edge.", "The shift exceeds the gap that it corrects, so the strength of the absorption near the edge is uncertain. Where that absorption is strong, the index is uncertain too, even at long wavelengths. In a magnet one shift for all transitions is crude, and those within an ion's own shell, which colour many such crystals, are missing.", "The remaining notes are on the crystal's structure and ground state.", "Without a U, the gap in r²SCAN of a compound with moments on an open d shell can be several times too narrow."]}, "run_times": {"this_property": ["HSE06 single point with band energies (32 atoms, 24 k-points, bands at 5 k-points, spin-polarised): 96 s on 16 vCPUs (Intel Xeon).", "r²SCAN single point with independent-particle optics (32 atoms, 144 k-points, 175 bands, k·p interpolation between the k-points, spin-polarised): 3.8 min on 16 vCPUs (Intel Xeon).", "r²SCAN single point with independent-particle optics (32 atoms, 144 k-points, 1 k-point for the optics, 39 empty bands, spin-polarised): 3.7 min on 16 vCPUs (Intel Xeon).", "Together these used 2.4 vCPU-hours."]}}